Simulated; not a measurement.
{"formula": "Mg6PdCu", "space_group": "I4/mmm", "property": "Bader charges", "method": {"name": "r²SCAN, with Bader's analysis of the density", "program": "our DFT code", "known_error": "In our tests on over 100 crystals, our DFT code's and VASP's mean charges of an element differed by 0.01 e in the median, and by about 0.3 e at most, in perchlorates, where our DFT code's match a calculation with all the electrons."}, "notes": ["Sites are numbered by element in the order of the structure's list, and are given only where an element's atoms differ by 0.05 e or more.", "A Bader charge is not an oxidation state: in a salt it's usually smaller, and in an alloy it also counts how the atoms share the space.", "Our own script averages the atoms' charges, and gives any maximum of the density on a bond between two like atoms of a non-metal or metalloid to those atoms.", "Electrons between the atoms, as in an electride, count as an atom's unless the density has a maximum there."], "values": {"mean_charges_e": {"Mg": 0.85, "Pd": -3.15, "Cu": -1.93}, "charges_of_unlike_sites_e": {"Mg1": -0.29, "Mg2": 1.41}, "mean_basin_volumes_Å3": {"Mg": 13.4, "Pd": 40.2, "Cu": 29.6}}, "structure": {"cell": {"a": 4.565, "c": 14.413}, "sites": [["Mg", "4e", 0, 0, 0.2485], ["Mg", "8g", 0, 0.5, 0.1033], ["Pd", "2a", 0, 0, 0], ["Cu", "2b", 0, 0, 0.5]], "relaxed_in": "r²SCAN", "starting_structure": "a calculated one from the Alexandria database"}, "ground_state": {"method": "r²SCAN", "program": "our DFT code", "energy_above_hull_meV_per_atom": 41, "magnetic_order": "none"}, "run_times": {"this_property": ["Our DFT code, r²SCAN single point with Bader charges (8 atoms, 576 k-points): 17 s on 4 vCPUs (AMD EPYC)."]}}